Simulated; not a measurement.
{"formula": "Ca3Cu3Ga", "space_group": "C2/m", "property": "Bader charges", "method": {"name": "r²SCAN, with Bader's analysis of the density", "program": "our DFT code", "known_error": "In our tests on over 100 crystals, our DFT code's and VASP's mean charges of an element differed by 0.01 e in the median, and by about 0.3 e at most, in perchlorates, where our DFT code's match a calculation with all the electrons."}, "notes": ["Sites are numbered by element in the order of the structure's list, and are given only where an element's atoms differ by 0.05 e or more.", "A Bader charge is not an oxidation state: in a salt it's usually smaller, and in an alloy it also counts how the atoms share the space.", "Our own script averages the atoms' charges, and gives any maximum of the density on a bond between two like atoms of a non-metal or metalloid to those atoms.", "Electrons between the atoms, as in an electride, count as an atom's unless the density has a maximum there."], "structure": {"cell": {"a": 10.623, "b": 4.317, "c": 14.311, "beta": 110.52}, "sites": [["Ca", "4i", 0.0318, 0, 0.385], ["Ca", "4i", 0.1062, 0, 0.9229], ["Ca", "4i", 0.2525, 0, 0.2338], ["Cu", "4i", 0.3666, 0, 0.4619], ["Cu", "4i", 0.4074, 0, 0.9211], ["Cu", "4i", 0.4433, 0, 0.7635], ["Ga", "4i", 0.2529, 0, 0.5959]], "relaxed_in": "r²SCAN", "starting_structure": "a calculated one from the Alexandria database"}, "values": {"mean_charges_e": {"Ca": 1.31, "Cu": -1.12, "Ga": -0.58}, "charges_of_unlike_sites_e": {"Cu1": -0.76, "Cu2": -1.31, "Cu3": -1.29}, "mean_basin_volumes_Å3": {"Ca": 15.7, "Cu": 27.8, "Ga": 23.0}}, "ground_state": {"method": "r²SCAN", "program": "our DFT code", "energy_above_hull_meV_per_atom": 35, "magnetic_order": "none"}, "run_times": {"this_property": ["Our DFT code, r²SCAN single point with Bader charges (14 atoms, 288 k-points): 24 s on 16 vCPUs (AMD EPYC)."]}}